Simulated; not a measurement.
{"material": "amorphous Si₆₂Al₃₁Ge₇ oxide", "family": "silicate glasses and oxynitrides", "design": {"base": "Si", "second": "Al", "second_percent": 31, "third": "Ge", "third_percent": 7, "fourth": null, "fourth_percent": 0, "nitrogen": 0}, "nominal_atomic_percent": {"Al": 10.9, "Ge": 2.46, "O": 64.85, "Si": 21.79}, "method": "One cell of this glass, which learned potentials quenched from the melt and DFT then relaxed. One cell's values scatter about the glass's. Springs kept the hot anions from pairing. So fast a quench leaves more disorder than a real glass has, and the composition may really crystallise or unmix. VASP then calculated the cells in r²SCAN+rVV10 at one k-point, without spin. A cell counts as relaxed if no force is over 0.15 eV/Å. A learned potential proposes how the ions follow a strain or a field, and directions in which it slides are pinned. That can leave one cell's modulus a fifth too high. The moduli are Voigt's averages, an upper bound. Neighbours are counted within 1.32 times the cation's usual distance to its three nearest anions, and their means are over the cations. The mean bond length averages each kind of bond's median. The formation energy is from the elements' crystals and molecules, whose runs had their own cutoff and k-meshes, with no correction. The electrons' responses are plain r²SCAN's. The spectrum is of independent electrons on a finer mesh, with the empty bands raised by HSE06's shift. Tauc's line is fitted where α is 30,000 to 200,000 per cm, and no gap is given where it ends well below the cells' lowest transitions. The index is at 633 nm, from ε∞ in a finite field, with that spectrum's dispersion.", "check_against_measurements": {"summary": "Against measurements on dense films and bulk glasses of oxides and oxynitrides, this method's mean error, and its root-mean-square error in a change, were: density 1% low and 5% (45 cases); Young's modulus 18% low and 21% (29 cases); index 1% high and 3% (34 cases); dielectric constant κ 3% low and 37% (76 cases); Tauc gap 13% low and 23% (31 cases, and 1 with no value). Over amorphous materials of all sorts, they were 1% high and 2% for 50 bond lengths, and 1% high and 13% for 53 coordination numbers. No formation energy or thermal conductivity was compared.", "properties": {"density": {"bar": "met", "least_change_taken_as_resolved": "12%"}, "Young's modulus": {"bar": "missed, with an error in a change of 21% (23% among films), against a bar of 11% and 64% for predicting no change", "least_change_taken_as_resolved": "26%"}, "refractive index": {"bar": "missed, with an error in a change of 4.1% among films, against a bar of 3.5% and 19% for predicting no change", "least_change_taken_as_resolved": "7%"}, "dielectric constant κ": {"bar": "missed, with an error in a change of 37% (45% among films), against a bar of 15% and 90% for predicting no change", "least_change_taken_as_resolved": "45%"}, "Tauc gap": {"bar": "missed, with an error in a change of 23%, against a bar of 9% and 39% for predicting no change", "least_change_taken_as_resolved": "26%"}, "mean bond length": {"bar": "missed, with an error in a change of 2.7% among films, against a bar of 2% and 22% for predicting no change", "least_change_taken_as_resolved": "4%"}, "mean coordination number": {"bar": "missed, with an error in a change of 13% (15% among films), against a bar of 10% and 69% for predicting no change", "least_change_taken_as_resolved": "17%"}}}, "atoms_in_the_cell": {"Al": 12, "Ge": 2, "O": 66, "Si": 22}, "density_g_per_cm3": 2.465, "youngs_modulus_gpa": 62.035, "mean_coordination": 4.0, "mean_bond_length_angstrom": 1.671, "formation_energy_ev_per_atom": -2.923, "bulk_modulus_gpa": 43.082, "shear_modulus_gpa": 24.617, "hse06_gap_between_levels_at_gamma_ev": 0.11, "failures": ["It gave no response to a field. Its gap in r²SCAN is under 0.25 eV, which is too narrow for a finite field."], "structure_from_the_learned_potential": {"cubic_cell_side_angstrom": 11.378, "positions_angstrom": {"Al": [[10.843, 4.881, 3.031], [3.139, 3.975, 0.655], [2.336, 3.921, 3.481], [9.627, 8.652, 6.029], [0.11, 0.288, 3.982], [7.863, 7.642, 1.353], [1.899, 6.707, 2.198], [11.356, 5.173, 9.551], [1.34, 7.952, 10.704], [1.419, 4.683, 5.85], [4.21, 7.606, 0.532], [1.954, 1.247, 1.684]], "Ge": [[5.56, 4.663, 5.023], [2.893, 1.777, 5.035]], "O": [[2.833, 3.72, 5.186], [7.173, 2.651, 8.114], [2.009, 9.527, 10.5], [0.652, 3.54, 6.845], [11.023, 5.216, 11.229], [2.427, 9.242, 5.664], [5.404, 4.01, 6.61], [8.297, 8.957, 2.332], [11.133, 7.875, 11.37], [8.964, 1.208, 1.773], [0.228, 0.973, 2.279], [3.643, 5.902, 8.305], [8.616, 0.491, 8.792], [2.54, 8.254, 8.064], [0.124, 6.249, 2.074], [6.03, 0.346, 8.229], [4.782, 6.596, 10.63], [5.024, 3.575, 3.713], [7.255, 4.865, 4.749], [0.824, 4.675, 4.151], [8.553, 9.532, 9.911], [11.225, 8.573, 5.285], [3.251, 4.507, 10.438], [10.812, 1.975, 0.005], [7.62, 5.141, 7.535], [9.512, 9.751, 7.389], [9.884, 0.259, 4.596], [7.272, 11.041, 3.357], [2.551, 4.944, 2.089], [8.347, 9.15, 4.957], [9.965, 5.588, 8.644], [11.294, 1.124, 7.639], [4.291, 9.306, 0.457], [7.819, 7.214, 9.0], [6.918, 8.071, 11.367], [4.238, 10.098, 7.402], [1.228, 6.572, 9.35], [1.728, 10.725, 7.783], [7.815, 0.807, 6.33], [9.852, 2.476, 5.921], [6.327, 1.715, 2.142], [10.892, 10.641, 9.394], [1.829, 7.726, 3.59], [6.04, 9.227, 9.146], [9.059, 6.496, 0.988], [4.979, 6.293, 4.624], [5.628, 4.489, 9.194], [2.518, 2.179, 3.115], [1.874, 2.646, 0.5], [6.024, 8.729, 3.768], [2.784, 0.037, 0.861], [7.165, 4.14, 2.203], [8.046, 2.042, 4.063], [1.621, 6.145, 6.688], [6.982, 6.607, 2.74], [9.178, 7.093, 6.674], [0.666, 3.576, 9.54], [1.36, 1.075, 9.819], [4.477, 7.116, 2.204], [0.876, 1.503, 5.166], [9.315, 5.442, 3.488], [4.125, 10.998, 9.897], [2.4, 7.248, 0.594], [10.594, 3.342, 2.287], [1.101, 10.306, 3.753], [4.695, 3.447, 1.157]], "Si": [[7.676, 1.102, 2.785], [5.799, 3.238, 2.265], [5.116, 10.49, 8.718], [0.669, 0.137, 8.692], [7.528, 9.459, 3.643], [5.526, 7.243, 3.397], [10.398, 1.941, 1.566], [10.611, 6.518, 0.661], [1.248, 8.891, 4.559], [3.275, 10.327, 11.142], [7.419, 1.073, 7.884], [7.306, 8.483, 9.859], [8.888, 1.345, 5.261], [7.788, 5.207, 3.269], [4.359, 5.386, 9.681], [11.348, 2.177, 6.448], [2.723, 9.593, 7.194], [6.476, 4.087, 7.881], [2.262, 6.683, 8.042], [9.378, 10.411, 8.829], [8.695, 6.291, 7.964], [0.798, 2.399, 10.575]]}}, "structure_relaxed_by_dft": {"cubic_cell_side_angstrom": 11.302, "positions_angstrom": {"Al": [[10.817, 4.749, 3.054], [3.105, 3.957, 0.562], [2.651, 3.892, 3.457], [9.571, 8.618, 5.984], [0.094, 0.294, 3.96], [7.733, 7.581, 1.441], [1.858, 6.569, 2.167], [11.29, 5.132, 9.409], [1.335, 7.884, 10.621], [1.507, 4.64, 5.771], [4.179, 7.551, 0.593], [1.953, 1.261, 1.708]], "Ge": [[5.413, 4.594, 5.014], [2.892, 1.692, 5.06]], "O": [[2.971, 3.713, 5.212], [7.147, 2.626, 8.168], [2.024, 9.458, 10.437], [0.731, 3.529, 6.798], [10.687, 5.184, 11.015], [2.465, 9.138, 5.574], [5.343, 3.861, 6.581], [8.094, 9.013, 2.288], [11.053, 7.802, 11.296], [8.866, 1.14, 1.754], [0.235, 0.958, 2.267], [3.678, 6.014, 8.217], [8.599, 0.477, 8.782], [2.369, 8.273, 8.014], [0.126, 6.071, 1.982], [6.037, 0.298, 8.186], [4.752, 6.554, 10.609], [4.822, 3.725, 3.522], [7.116, 4.72, 4.729], [0.973, 4.588, 4.063], [8.536, 9.416, 9.87], [11.17, 8.466, 5.295], [3.14, 4.563, 10.286], [10.728, 1.892, 11.272], [7.523, 5.089, 7.445], [9.433, 9.687, 7.343], [9.795, 0.279, 4.571], [7.117, 11.054, 3.428], [2.611, 4.901, 2.023], [8.345, 9.116, 4.869], [9.946, 5.574, 8.425], [11.163, 1.145, 7.601], [4.299, 9.26, 0.507], [7.784, 7.104, 8.992], [6.843, 7.98, 0.025], [4.24, 9.974, 7.346], [1.225, 6.506, 9.288], [1.745, 10.743, 7.605], [7.789, 0.854, 6.312], [9.811, 2.539, 5.857], [6.238, 1.764, 2.127], [10.889, 10.51, 9.302], [1.783, 7.604, 3.544], [6.016, 9.105, 9.084], [8.973, 6.494, 1.114], [4.906, 6.273, 4.71], [5.572, 4.476, 9.138], [2.586, 2.13, 3.129], [1.858, 2.627, 0.49], [5.932, 8.713, 3.885], [2.779, 0.052, 0.874], [7.102, 4.193, 2.15], [7.995, 2.105, 4.023], [1.627, 6.127, 6.597], [6.971, 6.608, 2.881], [8.992, 7.087, 6.588], [0.659, 3.544, 9.486], [1.405, 1.051, 9.725], [4.505, 7.084, 2.241], [0.883, 1.474, 5.143], [9.293, 5.328, 3.574], [4.143, 10.902, 9.843], [2.388, 7.202, 0.606], [10.47, 3.284, 2.232], [1.026, 10.192, 3.736], [4.693, 3.467, 0.971]], "Si": [[7.582, 1.147, 2.774], [5.737, 3.299, 2.141], [5.114, 10.38, 8.653], [0.687, 0.151, 8.585], [7.387, 9.482, 3.654], [5.481, 7.21, 3.493], [10.303, 1.872, 1.535], [10.484, 6.459, 0.654], [1.259, 8.786, 4.514], [3.271, 10.274, 11.088], [7.404, 1.067, 7.872], [7.271, 8.394, 9.823], [8.833, 1.406, 5.223], [7.753, 5.145, 3.314], [4.32, 5.396, 9.583], [11.291, 2.195, 6.404], [2.71, 9.549, 7.102], [6.409, 4.016, 7.842], [2.234, 6.682, 7.957], [9.349, 10.329, 8.804], [8.583, 6.223, 7.877], [0.793, 2.344, 10.496]]}}, "run_times": ["melt and quench on the learned potential PET-MAD-S 1.6 (with VASP's single points, to correct its pressure), 6 runs (97 to 102 atoms): 5,372 to 6,376 s each on 4 vCPUs (AMD EPYC, Intel Xeon).", "r²SCAN+rVV10 relaxation in VASP, 6 runs (97 to 102 atoms): 590 to 19,407 s each on 16 vCPUs (AMD EPYC).", "r²SCAN response to a field in VASP, 3 runs (97 to 102 atoms): 1,155 to 2,266 s each on 16 vCPUs (AMD EPYC).", "r²SCAN response to a field in VASP (again, by damped steps, as the Born charges had missed their sum rule), 2 runs (97 to 100 atoms): 2,199 to 2,574 s each on 16 vCPUs (AMD EPYC, Intel Xeon).", "r²SCAN+rVV10 force constants in VASP, 3 runs (97 to 102 atoms): 970 to 1,954 s each on 16 vCPUs (AMD EPYC, Intel Xeon).", "r²SCAN+rVV10 elastic constants in VASP, 6 runs (97 to 102 atoms): 1,712 to 18,947 s each on 16 vCPUs (AMD EPYC, Intel Xeon).", "HSE06 levels in VASP, 4 runs (97 to 102 atoms): 155 to 1,957 s each on 16 vCPUs (AMD EPYC).", "r²SCAN optical spectrum in VASP, 4 runs (97 to 102 atoms): 592 to 1,359 s each on 16 vCPUs (AMD EPYC).", "r²SCAN response to a field in VASP, with no result: 562 s on 16 vCPUs (AMD EPYC)."]}